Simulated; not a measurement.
{"formula": "Pt9Cu3B5", "space_group": "P-62m", "property": "Seebeck coefficient against doping and temperature", "of": {"carriers": "holes"}, "method": {"name": "Boltzmann equation at a constant relaxation time, on HSE06's bands with spin–orbit coupling, as our own script fitted them to its levels and r²SCAN's", "program": "The DFT code and BoltzTraP2 26.3.1", "known_error": "In our tests on five undoped semimetals at 300 K, it had the wrong sign in two, and missed the measured coefficients by 8 to 79 μV/K, while it gave another, Fe₂VAl, a false gap of about 1 eV. In later tests with the DFT code on ScAs and WSi₂, whose bands overlap by over 1 eV, it had the right signs, and missed their small coefficients by up to 7 μV/K. Our only test on a doped crystal whose bands overlap by over 0.1 eV in r²SCAN was Cu₃SbSe₄, which is really a semiconductor, and there it missed measured coefficients by up to 370 μV/K."}, "notes": ["Each mass is that of one parabolic band with as many holes and the same conductivity or Seebeck coefficient. Those are of the holes alone, and count the undoped crystal's own among them. The Seebeck mass is null where no such band was found.", "The values without an axis are for grains of all orientations side by side.", "While one sign of carrier conducts, the coefficient depends on how the relaxation time changes with energy, and not on its length. The second set of values has scattering in proportion to the density of states, which in doped crystals missed measurements by more, nearly always falling short, and sometimes had the wrong sign. Among undoped semimetals it had the measured sign in CoSi, NbP, NbAs, TaAs and ScAs, but on r²SCAN's bands not in Fe₂VAl.", "Doping only moves the Fermi level in the static crystal's bands, which is crude at 10²¹ per cm³. Phonon drag and polarons are left out, and whether the crystal can be so doped or so heated isn't calculated."], "caution": "Some of these results are doubtful; see the notes after them.", "structure": {"cell": {"a": 9.046, "c": 2.95}, "sites": [["Pt", "3f", 0.1769, 0, 0], ["Pt", "6k", 0.1955, 0.7338, 0.5], ["Cu", "3f", 0.4574, 0, 0], ["B", "2c", "1/3", "2/3", 0], ["B", "3g", 0.811, 0, 0.5]], "relaxed_in": "r²SCAN", "starting_structure": "a calculated one from the Materials Project"}, "values": {"net_doping_per_cm3": [1e+18, 1e+19, 1e+20, 1e+21], "seebeck_coefficient_microvolt_per_K": {"300 K": [-12, -12, -12, -10], "600 K": [-19, -19, -19, -18], "900 K": [-23, -23, -23, -21]}, "seebeck_coefficient_with_scattering_by_density_of_states_microvolt_per_K": {"300 K": [-10, -10, -10, -7], "600 K": [-19, -19, -19, -23], "900 K": [-25, -26, -26, -33]}, "seebeck_coefficient_by_axis_microvolt_per_K": {"a": {"300 K": [-3, -3, -3, -6], "600 K": [-11, -11, -11, -10], "900 K": [-17, -17, -17, -14]}, "c": {"300 K": [-15, -15, -15, -11], "600 K": [-22, -22, -22, -20], "900 K": [-24, -24, -24, -24]}}, "conductivity_over_relaxation_time_1e18_per_ohm_m_s": {"300 K": [210, 210, 210, 190], "600 K": [220, 210, 210, 200], "900 K": [220, 220, 220, 200]}, "conductivity_over_relaxation_time_by_axis_1e18_per_ohm_m_s": {"a": {"300 K": [74, 74, 73, 71], "600 K": [74, 74, 74, 71], "900 K": [75, 75, 75, 72]}, "c": {"300 K": [490, 490, 490, 430], "600 K": [500, 500, 490, 450], "900 K": [500, 500, 500, 460]}}, "undoped_seebeck_coefficient_microvolt_per_K": {"300 K": -12, "600 K": -19, "900 K": -23}, "undoped_seebeck_coefficient_with_scattering_by_density_of_states_microvolt_per_K": {"300 K": -10, "600 K": -19, "900 K": -25}, "undoped_seebeck_coefficient_by_axis_microvolt_per_K": {"a": {"300 K": -3, "600 K": -11, "900 K": -17}, "c": {"300 K": -15, "600 K": -22, "900 K": -24}}, "undoped_conductivity_over_relaxation_time_1e18_per_ohm_m_s": {"300 K": 210, "600 K": 220, "900 K": 220}, "undoped_conductivity_over_relaxation_time_by_axis_1e18_per_ohm_m_s": {"a": {"300 K": 74, "600 K": 74, "900 K": 75}, "c": {"300 K": 490, "600 K": 500, "900 K": 500}}, "undoped_carriers_of_each_sign_per_cm3": {"300 K": 3.9e+21, "600 K": 3.9e+21, "900 K": 4e+21}, "fermi_level_below_the_valence_band_top_eV": {"300 K": [1.4, 1.4, 1.4, 1.47], "600 K": [1.4, 1.4, 1.4, 1.46], "900 K": [1.39, 1.39, 1.4, 1.46]}, "conductivity_mass_in_electron_masses": {"300 K": [0.92, 0.92, 0.92, 0.99], "600 K": [0.93, 0.93, 0.93, 1.0], "900 K": [0.95, 0.95, 0.96, 1.0]}, "seebeck_mass_in_electron_masses": {"300 K": [null, null, null, null], "600 K": [null, null, null, null], "900 K": [0.23, 0.23, 0.23, 0.23]}, "overlap_of_these_bands_eV": 2.36}, "ground_state": {"method": "r²SCAN", "program": "dft", "energy_above_hull_meV_per_atom": 10, "magnetic_order": "none"}, "notes_on_the_results": {"notes": ["The bands are r²SCAN's, corrected by a fit to HSE06's own levels at 50 k-points. Near the edges the fit misses a point that is left out of it by about 7 meV, on average.", "The bands have an overlap of 2.36 eV, against an overlap of 2.00 eV in r²SCAN with spin–orbit coupling. A narrow gap or an overlap can change much with the method, and these results with it. HSE06 was made self-consistent on a thin k-mesh, which can widen a narrow gap by about 0.05 eV.", "Within 0.3 eV of their top, the valence bands have maxima at a point near k = (0, 0, 0.28) (2 valleys, in one spin–orbit branch). Here k is in the reciprocal axes of the conventional cell. Valleys with a barrier of under 15 meV between them count as one. Where the coupling parts the spins, a valley that is named for a point may lie beside it.", "BoltzTraP2 interpolated the bands from 631 k-points that symmetry leaves distinct, and misses further points in and around the overlap by about 7 meV.", "If the real crystal has a gap, even HSE06 may leave it too narrow or closed, since the structure was relaxed without one, which can move the bonds that set it.", "The undoped crystal's own electrons and holes change the coefficient by 10 μV/K or more up to 10²¹ per cm³ at 300 K, up to 10²¹ at 600 K and up to 10²¹ at 900 K, and the second set's often at heavier doping and lower temperature too. Those values, of which some even have their sign reversed, hang on the overlap, and on giving electrons and holes the same relaxation time.", "The undoped values hang on the overlap, and the coefficient above all on the assumption that electrons and holes have the same relaxation time.", "No doping that was calculated gives the coefficient the carriers' own sign, so they have no power factor."]}, "run_times": {"this_property": ["r²SCAN+SOC single point with band energies, 16 runs (17 atoms, 350 k-points): from 39 s (bands at 8 k-points) to 75 s (bands at 63 k-points) on 16 vCPUs (AMD EPYC), summing to 16 min.", "Gaussian-process model of a hybrid's correction to the bands, 4 runs: 1 to 2 s each on 4 vCPUs (AMD EPYC), summing to 7 s.", "HSE06+SOC single point with band energies, 7 runs (17 atoms, 24 k-points, bands at 6 k-points, light settings): 2.9 to 3.3 min each on 32 vCPUs (AMD EPYC), summing to 22 min.", "BoltzTraP2, band interpolation and Boltzmann transport (17 atoms, 58 bands, 631 irreducible k-points): 57 s on 4 vCPUs (AMD EPYC).", "BoltzTraP2, band interpolation and search for valleys (17 atoms, 58 bands, 631 irreducible k-points): 19 s on 4 vCPUs (AMD EPYC).", "Together these used 16 vCPU-hours."]}}